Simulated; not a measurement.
{"formula": "Ca3Au8Sb3", "space_group": "C2/m", "property": "relaxed structure and formation energy", "method": {"name": "r²SCAN", "program": "dft", "known_error": "On compounds other than oxides and halides in our tests, it missed measured formation enthalpies by 0.06 eV per atom and volumes by 1.6% on average. Its competing phases and elements may have used any of our builds. Put on one zero, their energies agreed within 0.13 meV per atom in nine of ten, but about one magnetic run in fifty ended in another state."}, "notes": ["DFT took every step of the relaxation. No distortion of lower symmetry was looked for, except any that an order of spins or orbitals brings, so the crystal may be unstable against one.", "The values with spin–orbit coupling rest on a further run, with no atom moved. All the others leave it out.", "The hull is built from a list of measured and predicted phases of these elements, in the same method. Most of those were relaxed by a learned potential and then loosely by DFT, which in a few left the potential's cell as it was.", "In our tests the cohesive energies of 22 transition metals missed by 0.4 eV per atom on average, and a compound carries its elements' errors in proportion.", "The states at the Fermi level are averaged over about 0.1 eV.", "A label such as Ca1 counts that element's sites, in the structure's order.", "The formation energy is relative to fcc Ca, fcc Au and rhombohedral Sb.", "Our list of phases has no other structure of this formula, so none was compared."], "caution": "Some of these results are doubtful; see the notes after them.", "values": {"formation_energy_eV_per_atom": -0.539, "energy_above_hull_meV_per_atom": 58, "cohesive_energy_eV_per_atom": 3.49, "band_gap_eV": 0.0, "states_at_fermi_level_per_eV_per_atom": 0.28, "unenhanced_sommerfeld_coefficient_mJ_per_K2_per_mol_of_atoms": 0.67, "density_g_per_cm3": 10.92, "volume_Å3_per_atom": 22.39, "magnetic_order": "none", "formation_energy_with_spin_orbit_eV_per_atom": -0.539, "band_gap_with_spin_orbit_eV": 0.0, "states_at_fermi_level_with_spin_orbit_per_eV_per_atom": 0.29, "dimensions_of_bonding": 3, "is_polar": false, "nearest_neighbours_Å": {"Au–Sb": 2.65, "Au–Au": 2.73, "Ca–Au": 3.15}, "neighbours": {"Ca1": "12 Au at 3.19 to 3.79 Å and 4 Sb at 3.54 Å", "Ca2": "11 Au at 3.15 to 3.65 Å and 4 Sb (2 at 3.31 and 2 at 3.60 Å) [1 more Sb at 3.86 Å]", "Au1": "5 Au (2 at 2.73 and 3 at 2.96 Å), 1 Sb at 2.88 Å and 4 Ca (2 at 3.16, 1 at 3.19 and 1 at 3.52 Å)", "Au2": "4 Sb (2 at 2.77, 1 at 2.82 and 1 at 2.84 Å), 2 Au at 3.03 Å and 4 Ca (2 at 3.40, 1 at 3.44 and 1 at 3.65 Å)", "Au3": "1 Sb at 2.65 Å, 4 Au (2 at 2.73, 1 at 2.83 and 1 at 2.96 Å) and 5 Ca (2 at 3.26, 1 at 3.33 and 2 at 3.47 Å)", "Au4": "3 Sb (1 at 2.82 and 2 at 2.99 Å), 5 Au (1 at 2.83, 2 at 2.96 and 2 at 3.03 Å) and 4 Ca (1 at 3.15, 1 at 3.51 and 2 at 3.79 Å) [1 more Au at 3.77 Å]", "Sb1": "8 Au (2 at 2.82, 2 at 2.88 and 4 at 2.99 Å) and 4 Ca at 3.60 Å", "Sb2": "5 Au at 2.65 to 2.84 Å and 4 Ca (2 at 3.31 and 2 at 3.54 Å) [1 more Ca at 3.86 Å]"}, "lowest_mixture_of_other_formulas": [{"formula": "CaAu6", "space_group": "C2/c", "share_of_atoms": 0.455, "formation_energy_eV_per_atom": -0.388, "structure_is_from": "OQMD"}, {"formula": "CaAuSb", "space_group": "P6_3mc", "share_of_atoms": 0.448, "formation_energy_eV_per_atom": -0.924, "structure_is_from": "OQMD"}, {"formula": "AuSb2", "space_group": "Pa-3", "share_of_atoms": 0.097, "formation_energy_eV_per_atom": -0.059, "structure_is_from": "the Materials Project"}], "energy_above_that_mixture_meV_per_atom": 58}, "structure": {"cell": {"a": 16.634, "b": 4.636, "c": 9.776, "beta": 123.72}, "sites": [["Ca", "2a", 0, 0, 0], ["Ca", "4i", 0.3023, 0, 0.2809], ["Au", "4i", 0.1302, 0, 0.8534], ["Au", "4i", 0.1404, 0, 0.4232], ["Au", "4i", 0.3376, 0, 0.9768], ["Au", "4i", 0.4997, 0, 0.3071], ["Sb", "2c", 0, 0, 0.5], ["Sb", "4i", 0.334, 0, 0.7026]], "relaxed_in": "r²SCAN", "before_relaxation": {"source": "a calculated one from the Alexandria database", "space_group": "C2/m", "cell": {"a": 16.771, "b": 4.702, "c": 9.83, "beta": 123.84}, "sites": [["Ca", "2a", 0, 0, 0], ["Ca", "4i", 0.2997, 0, 0.2752], ["Au", "4i", 0.1317, 0, 0.8552], ["Au", "4i", 0.1413, 0, 0.4258], ["Au", "4i", 0.3405, 0, 0.9771], ["Au", "4i", 0.5, 0, 0.3135], ["Sb", "2c", 0, 0, 0.5], ["Sb", "4i", 0.3354, 0, 0.7009]]}}, "notes_on_the_results": {"notes": ["Started from a learned potential's guess instead, DFT relaxes the crystal into another form, which isn't clearly lower.", "No lower state came from starting with parallel spins."]}, "run_times": {"relaxation_and_ground_state": ["The learned potential PET-MAD, first guess at the structure, which DFT may not use (14 atoms): 14 s on 4 vCPUs (AMD EPYC).", "r²SCAN single point, 4 runs (14 atoms): from 33 s (120 k-points, light settings) to 50 s (36 k-points, spin-polarised) on 4 vCPUs (Intel Xeon), summing to 2.7 min.", "r²SCAN single point, 13 runs: from 14 s (14 atoms, 144 k-points, light settings) to 90 s (28 atoms, 72 k-points, spin-polarised, light settings) on 16 vCPUs (Intel Xeon), summing to 7.6 min.", "r²SCAN relaxation, 4 runs (14 atoms): from 14 s (48 k-points, 5 steps) to 68 s (288 k-points, 6 steps) on 16 vCPUs (Intel Xeon), summing to 2.5 min.", "r²SCAN single point with band energies (14 atoms, 144 k-points, bands at 218 k-points): 78 s on 16 vCPUs (Intel Xeon).", "r²SCAN single point with density of states (14 atoms, 81 k-points, 648-point k-mesh for the density of states): 47 s on 16 vCPUs (Intel Xeon).", "r²SCAN+SOC single point with density of states (14 atoms, 81 k-points, 648-point k-mesh for the density of states): 2.0 min on 16 vCPUs (Intel Xeon).", "Together these used 4.0 vCPU-hours."]}}